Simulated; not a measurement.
{"case": "H as an interstitial at the interface of C49-TiSi₂(131) on Si(111)", "method": "The results below are calculated by density functional theory, and not measured. Each follows the name of its functional. The learned potential PET-MAD relaxed 339 starting structures. From its lowest, the roomiest holes and displacements of the best, r²SCAN in our DFT code (PAW, 500 eV, Gaussian smearing of 0.1 eV) relaxed 41 to 0.02 eV/Å on a shifted 3×2 k-mesh, and gave the listed sites' values on 6×4. The slab has a dipole correction. Its two ends are held, at the distance that PET-MAD's relaxation or else the clean cell gave, unless r²SCAN's stress across it was over 0.3 GPa and so reset that. HSE06, also in our DFT code, ran on the whole cell at r²SCAN's structures. Its value is its difference from r²SCAN on 4×3, added to r²SCAN's. Taking that on 3×2 instead moves the energies and shifts that are given by up to 0.01 eV. For 4 of HSE06's sites our DFT code warned that a state with a gap or unpaired electrons might lie lower, which wasn't pursued. Band edges are the bulk crystal's in the same functional, placed in the cell by the potential at its atoms. For the lower density, only each region's lowest site, and any undistorted rival of a distorted one, were relaxed again by r²SCAN in a wider cell, with spin where they had it and values on 3×3. The meshes leave a change of under about 0.03 eV between the densities unresolved. A site has spin only where a moment is given. Nothing has spin–orbit coupling.", "check_against_measurements": "This method failed its check against measurements: r²SCAN missed 14 segregation and partition energies at silicides and germanides by 0.46 eV (root mean square), against 0.28 eV for guessing zero, though nearly all of those rest on one study each and about half weren't at equilibrium. Its shifts at the lowest site missed 22 measured changes in the effective barrier, mostly at unknown densities of dopant, by 0.26 eV, against 0.29 eV for guessing no change, and had the right sign for only 11 of the 15 that were 0.1 eV or more. No measurement tested the segregation energy from the semiconductor's interior, which site is lowest, the barriers themselves, or any value in HSE06 or at the lower density.", "numerical_checks": "In 24 cases at contacts, r²SCAN single points in VASP came within 0.08 eV of our DFT code's for one segregation energy each and any shift, and a finer k-mesh moved those by up to 0.04 eV. A longer search found no lower site for that energy but for a form of Se in Si that only a dense sheet can take. A slab thinner by a fifth moved four dopants' energies at one contact by up to 0.07 eV from the semiconductor's interior and 0.13 eV from the metal's.", "limits": "This is one ordered interface at 0 K, with one dopant atom in each cell. It has no steps, dislocations, vacancies, clusters or second phases, which can dominate a real sample, and nothing tests whether so much of the dopant would dissolve.", "interface": "Calculated figures here are r²SCAN's, unless another method is named. C49-TiSi₂ (space group Cmcm, with a = 3.53, b = 13.52 and c = 3.57 Å before straining) is laid with its (131) face on Si(111), and its [1 −1 2] direction along the semiconductor's [1 0 −1]. The semiconductor has r²SCAN's own lattice, and the contact is strained to fit it, by −1.8% along that direction and +1.1% across it, with a shear strain of 1.5%. This orientation was picked because it fits a small cell, and needn't be the one in which a real film grows. The Si ends in a plane of 6 Si. The next plane has 8 Si and 4 Ti, and the one over it 8 Si and 4 Ti. The bonds from the semiconductor to the contact, up to 1.2 times the sum of the covalent radii, are 4 Si–Ti of 2.55 to 3.00 Å and 4 Si–Si of 2.40 to 2.53 Å. The slab has 29 Å of the semiconductor under 16 Å of the contact. The contact's far face is held on the strained crystal's sites, and is bare. Hydrogen closes every bond of the semiconductor's far face. The learned potential PET-MAD searched over where each crystal ends and how the two lie, with single atoms of Ti and Si added or removed, and r²SCAN relaxed 10 of its lowest structures. The lowest of those was taken. Short anneals with that potential then found no lower arrangement of the same atoms. The search may have missed a lower structure, and kept only abrupt ones, so any mixing or further reaction of the two crystals is left out. The structure wasn't compared with a measured one.", "definitions": "The segregation energy is that of the cell with H on the lowest site found at the interface, less that with it on the lowest found in one side's interior, both as an interstitial. It is negative where the dopant prefers the interface, which reaches from about 3.2 Å under the boundary to 4.5 Å over it. The boundary is the height at which Si, below, meets C49-TiSi₂. The energies in sites count from that lowest site at the interface. Every cell is neutral and has one dopant, so in an interior too the dopants form a sheet. Its carriers can pass to the other side, 1 to 2 nm away, so that reference isn't a bulk crystal's at a set Fermi level. The shift is the doped cell's barrier for electrons less the clean cell's, from the electrostatic potential at the deep atoms of each side, so that it includes any band bending in the first 1 to 2 nm. The barrier for holes changes by as much the other way. A barrier lies between the Fermi level and a band edge of bulk Si, and is negative where the Fermi level is in that band. H was also tried in place of Si or Ti, with DFT only where the potential put that near the lowest. Sites that replace different atoms are compared at the chemical potentials that the crystals Si and TiSi₂ set.", "dopant_density_in_1e14_per_cm2": 1.3, "segregation_energy_eV": {"from the interior of Si": {"r2SCAN": -1.65, "HSE06": -1.78}, "from the interior of C49-TiSi₂": {"r2SCAN": -1.16, "HSE06": -1.24}}, "electron_barrier_shift_eV": {"r2SCAN": -0.03, "HSE06": -0.04}, "lowest_site_at_the_interface": {"relaxed_in": "r2SCAN", "place": "the interface", "sort": "as an interstitial", "height_over_the_boundary_A": 0.2, "neighbours": "1 Si at 1.68 Å and 1 Ti at 1.84 Å"}, "partition_energy_eV": {"inside C49-TiSi₂ less inside Si": {"r2SCAN": -0.48, "HSE06": -0.54}}, "barriers_eV": {"r2SCAN": {"clean": {"for electrons": 0.68, "for holes": 0.1}, "doped": {"for electrons": 0.65, "for holes": 0.13}}, "HSE06": {"clean": {"for electrons": 0.89, "for holes": 0.26}, "doped": {"for electrons": 0.85, "for holes": 0.3}}}, "at_a_lower_density_in_r2SCAN": {"dopant_density_in_1e14_per_cm2": 0.65, "segregation_energy_eV": {"from the interior of Si": -1.56, "from the interior of C49-TiSi₂": -1.16}, "electron_barrier_shift_eV": -0.01, "neighbours_at_the_interface": "1 Si at 1.67 Å and 1 Ti at 1.84 Å"}, "sites": [{"relaxed_in": "r2SCAN", "place": "the interior of Si", "sort": "as an interstitial", "height_over_the_boundary_A": -15.8, "neighbours": "2 Si at 1.61 to 1.62 Å", "counts_as_the_interface": false, "energy_eV": {"r2SCAN": 1.65}, "raises_the_upper_ends_levels_against_the_lowers_by_eV": {"r2SCAN": 0.64}}, {"relaxed_in": "r2SCAN", "place": "the interior of Si", "sort": "as an interstitial", "height_over_the_boundary_A": -14.2, "neighbours": "2 Si at 1.60 Å", "counts_as_the_interface": false, "energy_eV": {"r2SCAN": 1.65, "HSE06": 1.78}, "raises_the_upper_ends_levels_against_the_lowers_by_eV": {"r2SCAN": 0.68}}, {"relaxed_in": "r2SCAN", "place": "the interface", "sort": "as an interstitial", "height_over_the_boundary_A": -3.1, "neighbours": "1 Si at 1.50 Å", "largest_move_of_another_atom_A": 1.0, "counts_as_the_interface": true, "energy_eV": {"r2SCAN": 0.13}, "electron_barrier_shift_eV": {"r2SCAN": -0.11}}, {"relaxed_in": "r2SCAN", "place": "the interface", "sort": "as an interstitial", "height_over_the_boundary_A": 0.1, "neighbours": "1 Si at 1.70 Å and 1 Ti at 1.84 Å", "counts_as_the_interface": true, "energy_eV": {"r2SCAN": 0.1}, "electron_barrier_shift_eV": {"r2SCAN": -0.03}}, {"relaxed_in": "r2SCAN", "place": "the interface", "sort": "as an interstitial", "height_over_the_boundary_A": 0.2, "neighbours": "1 Si at 1.68 Å and 1 Ti at 1.84 Å", "counts_as_the_interface": true, "energy_eV": {"r2SCAN": 0.0, "HSE06": 0.0}, "electron_barrier_shift_eV": {"r2SCAN": -0.03, "HSE06": -0.04}}, {"relaxed_in": "r2SCAN", "place": "the interface", "sort": "as an interstitial", "height_over_the_boundary_A": 0.3, "neighbours": "1 Si at 1.64 Å and 1 Ti at 1.84 Å", "counts_as_the_interface": true, "energy_eV": {"r2SCAN": 0.08, "HSE06": 0.1}, "electron_barrier_shift_eV": {"r2SCAN": -0.01, "HSE06": -0.03}}, {"relaxed_in": "r2SCAN", "place": "the interior of C49-TiSi₂", "sort": "as an interstitial", "height_over_the_boundary_A": 6.7, "neighbours": "2 Si at 1.74 to 1.77 Å and 2 Ti at 1.91 to 1.93 Å", "counts_as_the_interface": false, "energy_eV": {"r2SCAN": 1.16, "HSE06": 1.24}}, {"relaxed_in": "r2SCAN", "place": "the interior of C49-TiSi₂", "sort": "as an interstitial", "height_over_the_boundary_A": 6.7, "neighbours": "2 Si at 1.72 to 1.79 Å and 2 Ti at 1.88 to 1.93 Å", "counts_as_the_interface": false, "energy_eV": {"r2SCAN": 1.21}}, {"relaxed_in": "r2SCAN", "place": "the interior of C49-TiSi₂", "sort": "in place of Si", "height_over_the_boundary_A": 10.4, "neighbours": "3 Ti at 1.97 to 2.05 Å", "replaces_atom": 172, "moved_off_that_site_A": 1.2, "counts_as_the_interface": false, "energy_eV": {"r2SCAN": 1.17}}], "change_in_an_electrons_potential_energy": {"about": "In r²SCAN, with the dopant on that lowest site: the median over the other atoms in slices of 4 Å, against the deep atoms of Si.", "height_over_the_boundary_A": [-30, -26, -21, -17, -14, -10, -6, -2, 2, 7, 10, 13, 17], "eV": [0.0, 0.0, 0.0, 0.0, 0.0, 0.0, 0.0, 0.01, -0.02, 0.02, 0.02, 0.03, 0.03]}, "structures": {"about": "Cartesian positions in Å, both relaxed in r²SCAN. The doped one has the lowest site at the interface, and began from PET-MAD's relaxed structure. Atoms count from 1.", "cell": [[-7.6993, 0.0, 0.0], [1.9248, -10.0016, 0.0], [0.0, 0.0, 61.5552]], "boundary_z": 38.29, "held_atoms": [1, 2, 8, 9, 15, 16, 22, 23, 29, 30, 36, 37, 43, 44, 45, 46, 47, 48, 187, 188, 189, 190, 191, 192, 217, 218, 219, 220, 221, 222], "clean": ["Si -0.001 -6.665 7.995", "Si -5.775 -5.553 8.755", "Si -5.774 -5.554 11.109", "Si -3.849 -4.443 11.895", "Si -3.848 -4.443 14.252", "Si -1.923 -3.332 15.037", "Si -1.922 -3.332 17.394", "Si -1.926 -3.331 7.995", "Si -0.001 -2.219 8.755", "Si 0.000 -2.220 11.109", "Si -5.774 -1.109 11.895", "Si -5.773 -1.109 14.251", "Si -1.923 -10.000 15.037", "Si -1.922 -10.000 17.394", "Si -3.851 -6.665 7.995", "Si -1.926 -5.553 8.755", "Si -1.924 -5.554 11.109", "Si 0.000 -4.443 11.895", "Si 0.002 -4.443 14.251", "Si -5.773 -3.332 15.037", "Si -5.772 -3.332 17.393", "Si -5.775 -3.331 7.995", "Si -3.851 -2.219 8.755", "Si -3.849 -2.220 11.109", "Si -1.924 -1.109 11.896", "Si -1.923 -1.109 14.252", "Si 1.927 -10.000 15.038", "Si 1.928 -10.000 17.395", "Si 1.924 -9.998 7.995", "Si -3.851 -8.887 8.755", "Si -3.849 -8.888 11.109", "Si -1.924 -7.777 11.895", "Si -1.923 -7.777 14.251", "Si 0.002 -6.666 15.036", "Si 0.003 -6.666 17.393", "Si -1.926 -9.999 7.995", "Si -0.001 -8.887 8.755", "Si 0.000 -8.888 11.109", "Si -5.774 -7.777 11.895", "Si -5.773 -7.777 14.251", "Si -3.848 -6.666 15.037", "Si -3.846 -6.667 17.394", "H -0.001 -6.665 6.500", "H -1.926 -3.330 6.500", "H -3.851 -6.664 6.500", "H -5.775 -3.331 6.500", "H 1.924 -9.999 6.500", "H -1.926 -9.999 6.500", "Si 0.003 -2.222 18.180", "Si 0.004 -2.222 20.537", "Si -5.770 -1.111 21.324", "Si -5.769 -1.111 23.682", "Si -1.919 -10.001 24.466", "Si -1.918 -10.001 26.824", "Si 0.006 -8.893 27.618", "Si 0.006 -8.895 29.979", "Si -5.766 -7.783 30.764", "Si 0.003 -8.889 18.179", "Si 0.004 -8.889 20.536", "Si -5.770 -7.778 21.322", "Si -5.769 -7.778 23.679", "Si -3.845 -6.667 24.466", "Si -3.845 -6.666 26.824", "Si -1.918 -5.554 27.604", "Si -1.917 -5.554 29.959", "Si 0.003 -4.439 30.752", "Si -3.847 -2.221 18.179", "Si -3.846 -2.222 20.535", "Si -1.921 -1.110 21.320", "Si -1.921 -1.111 23.676", "Si 1.928 -10.001 24.462", "Si 0.002 0.000 26.818", "Si -3.848 -8.892 27.601", "Si -3.850 -8.894 29.955", "Si -1.931 -7.778 30.735", "Si -3.846 -8.889 18.181", "Si -3.845 -8.889 20.538", "Si -1.920 -7.778 21.325", "Si -1.919 -7.777 23.683", "Si 0.008 -6.668 24.471", "Si 0.010 -6.669 26.831", "Si -5.766 -5.555 27.622", "Si -5.763 -5.555 29.986", "Si -3.830 -4.438 30.761", "Si -5.772 -5.556 18.177", "Si -5.770 -5.556 20.534", "Si -3.846 -4.445 21.318", "Si -3.845 -4.446 23.674", "Si -1.920 -3.335 24.456", "Si -1.918 -3.336 26.809", "Si 0.006 -2.226 27.592", "Si 0.007 -2.228 29.944", "Si -5.767 -1.122 30.720", "Si -1.921 -5.556 18.179", "Si -1.920 -5.556 20.536", "Si 0.005 -4.446 21.322", "Si 0.007 -4.447 23.679", "Si -5.767 -3.336 24.465", "Si -5.764 -3.336 26.822", "Si -3.837 -2.224 27.603", "Si -3.831 -2.224 29.959", "Si -1.905 -1.123 30.758", "Si -5.770 -7.788 33.127", "Si -3.854 -6.652 33.906", "Si -3.903 -6.689 36.279", "Si -1.950 -5.575 37.093", "Si 0.007 -4.444 33.115", "Si -5.755 -3.335 33.877", "Si -5.786 -3.346 36.238", "Si -3.890 -2.171 37.053", "Si -1.944 -7.780 33.085", "Si -0.020 -6.675 33.853", "Si -0.060 -6.722 36.193", "Si -5.875 -5.585 37.029", "Si -3.820 -4.435 33.125", "Si -1.897 -3.330 33.957", "Si -1.914 -3.309 36.369", "Si 0.056 -2.227 37.164", "Si -5.761 -1.123 33.068", "Si -3.840 -0.012 33.831", "Si -1.936 -9.962 36.165", "Si 0.005 -8.922 37.032", "Si -1.889 -1.117 33.121", "Si -7.656 -0.017 33.910", "Si -5.737 -10.000 36.276", "Si -3.818 -8.893 37.139", "Ti -4.142 -3.458 39.735", "Ti -1.058 -4.261 39.444", "Si -1.122 -6.907 39.541", "Si -4.159 -0.917 39.177", "Si -7.187 -0.156 39.555", "Si -5.681 -7.701 39.475", "Ti -3.443 -0.877 41.830", "Ti -0.305 -1.618 41.628", "Si -0.267 -4.184 41.858", "Si -1.468 -8.237 41.564", "Si -4.550 -7.464 41.687", "Si -5.000 -4.961 41.648", "Ti -0.816 -8.171 44.042", "Ti -5.354 -8.921 43.821", "Si -7.282 -1.511 44.077", "Si -0.793 -5.581 43.731", "Si -3.837 -4.792 43.884", "Si -4.284 -2.286 43.886", "Ti -3.200 -8.528 39.697", "Ti -0.054 -9.269 39.560", "Si -1.963 -1.842 39.566", "Si -3.261 -5.883 39.238", "Si -6.224 -5.092 39.356", "Si -6.692 -2.617 39.425", "Ti -2.472 -5.838 41.818", "Ti 0.650 -6.588 41.524", "Si 0.732 -9.174 41.886", "Si -2.423 -3.238 41.534", "Si -5.503 -2.484 41.699", "Si -4.032 -9.973 41.696", "Ti -1.771 -3.172 44.031", "Ti -6.324 -3.931 43.807", "Si -6.328 -6.514 44.047", "Si -1.753 -0.569 43.748", "Si -2.860 -9.793 43.906", "Si -3.324 -7.278 43.886", "Ti -0.106 -5.492 46.222", "Ti -4.654 -6.237 45.981", "Si -4.651 -8.826 46.272", "Si -0.095 -2.902 45.944", "Si -3.111 -2.116 46.107", "Si -1.643 -9.608 46.103", "Ti -7.094 -2.808 48.412", "Ti -3.942 -3.558 48.177", "Si -3.953 -6.146 48.459", "Si -7.087 -0.218 48.140", "Si -0.476 -9.437 48.313", "Si -0.933 -6.926 48.299", "Ti -6.388 -0.124 50.606", "Ti -3.233 -0.875 50.372", "Si -3.256 -3.481 50.661", "Si -4.458 -7.541 50.327", "Si 0.238 -6.755 50.512", "Si -0.220 -4.249 50.505", "Ti -3.743 -7.435 52.744", "Ti -0.620 -8.188 52.558", "Si -2.566 -0.768 52.875", "Si -3.807 -4.862 52.582", "Si -6.751 -4.078 52.733", "Si -7.208 -1.564 52.727", "Ti -3.010 -4.772 55.021", "Ti 0.145 -5.531 54.774", "Si 0.137 -8.117 55.055", "Si -3.002 -2.185 54.740", "Si -6.012 -1.404 54.901", "Si -4.552 -8.899 54.894", "Ti -1.063 -0.485 46.234", "Ti -5.611 -1.239 45.992", "Si -5.621 -3.829 46.265", "Si 0.877 -7.897 45.940", "Si -2.152 -7.116 46.106", "Si -2.609 -4.609 46.092", "Ti -6.131 -7.806 48.413", "Ti -2.978 -8.558 48.180", "Si -4.915 -1.146 48.461", "Si -6.128 -5.220 48.137", "Si -1.442 -4.439 48.309", "Si -1.895 -1.930 48.301", "Ti -5.425 -5.124 50.606", "Ti -2.271 -5.876 50.370", "Si -2.294 -8.483 50.660", "Si -5.421 -2.540 50.328", "Si -0.726 -1.754 50.511", "Si 0.745 -9.249 50.508", "Ti -4.705 -2.434 52.746", "Ti -1.583 -3.188 52.560", "Si -1.603 -5.770 52.873", "Si -2.844 -9.862 52.582", "Si -5.788 -9.079 52.732", "Si -6.245 -6.565 52.726", "Ti -2.047 -9.773 55.021", "Ti -0.817 -0.530 54.774", "Si -0.825 -3.116 55.055", "Si -2.040 -7.186 54.740", "Si -5.050 -6.405 54.901", "Si -5.515 -3.898 54.894"], "doped": ["Si -0.001 -6.665 7.967", "Si -5.775 -5.553 8.727", "Si -5.771 -5.550 11.082", "Si -3.845 -4.439 11.868", "Si -3.842 -4.437 14.225", "Si -1.917 -3.326 15.011", "Si -1.913 -3.323 17.369", "Si -1.926 -3.331 7.967", "Si -0.001 -2.219 8.726", "Si 0.004 -2.216 11.081", "Si -5.771 -1.105 11.868", "Si -5.767 -1.103 14.225", "Si -1.917 -9.993 15.011", "Si -1.913 -9.991 17.368", "Si -3.851 -6.665 7.967", "Si -1.926 -5.553 8.726", "Si -1.921 -5.550 11.081", "Si 0.004 -4.439 11.868", "Si 0.008 -4.437 14.225", "Si -5.766 -3.326 15.011", "Si -5.763 -3.323 17.368", "Si -5.775 -3.331 7.967", "Si -3.851 -2.219 8.727", "Si -3.846 -2.216 11.082", "Si -1.921 -1.105 11.868", "Si -1.917 -1.103 14.225", "Si 1.933 -9.993 15.012", "Si 1.937 -9.991 17.370", "Si 1.924 -9.998 7.967", "Si -3.851 -8.887 8.726", "Si -3.846 -8.884 11.081", "Si -1.921 -7.773 11.867", "Si -1.917 -7.771 14.224", "Si 0.008 -6.660 15.010", "Si 0.012 -6.657 17.367", "Si -1.926 -9.999 7.967", "Si -0.001 -8.887 8.726", "Si 0.004 -8.884 11.081", "Si -5.770 -7.773 11.868", "Si -5.767 -7.771 14.225", "Si -3.841 -6.660 15.011", "Si -3.837 -6.657 17.368", "H -0.001 -6.665 6.472", "H -1.926 -3.330 6.472", "H -3.851 -6.664 6.472", "H -5.775 -3.331 6.472", "H 1.924 -9.999 6.472", "H -1.926 -9.999 6.472", "Si 0.013 -2.212 18.155", "Si 0.017 -2.210 20.513", "Si -5.758 -1.099 21.300", "Si -5.754 -1.096 23.659", "Si -1.903 -9.986 24.444", "Si -1.900 -9.982 26.802", "Si 0.025 -8.874 27.597", "Si 0.027 -8.873 29.959", "Si -5.745 -7.760 30.742", "Si 0.012 -8.879 18.154", "Si 0.016 -8.877 20.512", "Si -5.758 -7.766 21.298", "Si -5.754 -7.763 23.655", "Si -3.830 -6.651 24.443", "Si -3.827 -6.648 26.801", "Si -1.899 -5.537 27.580", "Si -1.895 -5.535 29.935", "Si 0.023 -4.419 30.731", "Si -3.838 -2.212 18.154", "Si -3.834 -2.210 20.511", "Si -1.909 -1.098 21.296", "Si -1.906 -1.096 23.653", "Si 1.943 -9.986 24.439", "Si 0.021 0.018 26.796", "Si -3.829 -8.873 27.579", "Si -3.829 -8.872 29.934", "Si -1.910 -7.757 30.717", "Si -3.837 -8.880 18.156", "Si -3.833 -8.877 20.514", "Si -1.908 -7.765 21.301", "Si -1.904 -7.762 23.660", "Si 0.023 -6.653 24.448", "Si 0.029 -6.651 26.808", "Si -5.747 -5.537 27.600", "Si -5.741 -5.533 29.965", "Si -3.806 -4.417 30.736", "Si -5.762 -5.546 18.153", "Si -5.758 -5.544 20.510", "Si -3.833 -4.433 21.295", "Si -3.829 -4.431 23.652", "Si -1.904 -3.319 24.435", "Si -1.899 -3.317 26.789", "Si 0.025 -2.207 27.573", "Si 0.030 -2.206 29.926", "Si -5.745 -1.098 30.705", "Si -1.912 -5.546 18.154", "Si -1.908 -5.544 20.512", "Si 0.018 -4.433 21.299", "Si 0.023 -4.431 23.657", "Si -5.751 -3.320 24.443", "Si -5.745 -3.318 26.801", "Si -3.818 -2.205 27.583", "Si -3.809 -2.201 29.940", "Si -1.882 -1.101 30.741", "Si -5.745 -7.759 33.105", "Si -3.830 -6.623 33.887", "Si -3.868 -6.651 36.260", "Si -1.919 -5.543 37.084", "Si 0.027 -4.421 33.093", "Si -5.730 -3.314 33.841", "Si -5.743 -3.336 36.195", "Si -3.878 -2.146 37.043", "Si -1.920 -7.756 33.068", "Si 0.004 -6.651 33.835", "Si -0.033 -6.688 36.177", "Si -5.845 -5.561 37.015", "Si -3.790 -4.410 33.099", "Si -1.873 -3.304 33.945", "Si -1.888 -3.276 36.362", "Si 0.111 -2.207 37.100", "Si -5.733 -1.094 33.054", "Si -3.809 0.014 33.822", "Si -1.905 -9.934 36.159", "Si 0.045 -8.887 37.018", "Si -1.862 -1.092 33.106", "Si -7.629 0.014 33.894", "Si -5.688 -9.960 36.258", "Si -3.772 -8.846 37.126", "Ti -4.145 -3.453 39.720", "Ti -1.067 -4.260 39.465", "Si -1.113 -6.916 39.531", "Si -4.407 -0.956 39.222", "Si -7.157 -0.119 39.586", "Si -5.687 -7.699 39.462", "Ti -3.449 -0.874 41.796", "Ti -0.328 -1.617 41.594", "Si -0.279 -4.184 41.863", "Si -1.468 -8.239 41.557", "Si -4.559 -7.462 41.689", "Si -5.007 -4.967 41.644", "Ti -0.819 -8.173 44.042", "Ti -5.358 -8.925 43.822", "Si -7.297 -1.516 44.066", "Si -0.794 -5.586 43.730", "Si -3.844 -4.797 43.889", "Si -4.289 -2.291 43.878", "Ti -3.210 -8.518 39.706", "Ti -0.042 -9.307 39.554", "Si -2.071 -1.883 39.628", "Si -3.247 -5.882 39.218", "Si -6.227 -5.089 39.341", "Si -6.729 -2.589 39.391", "Ti -2.479 -5.848 41.820", "Ti 0.645 -6.583 41.515", "Si 0.727 -9.168 41.889", "Si -2.460 -3.274 41.583", "Si -5.520 -2.486 41.697", "Si -4.035 -9.966 41.715", "Ti -1.778 -3.176 44.040", "Ti -6.328 -3.932 43.799", "Si -6.329 -6.517 44.043", "Si -1.766 -0.573 43.739", "Si -2.860 -9.794 43.909", "Si -3.327 -7.284 43.886", "Ti -0.109 -5.493 46.220", "Ti -4.658 -6.242 45.982", "Si -4.656 -8.830 46.271", "Si -0.095 -2.903 45.941", "Si -3.116 -2.119 46.107", "Si -1.646 -9.611 46.104", "Ti -7.096 -2.811 48.410", "Ti -3.947 -3.561 48.176", "Si -3.955 -6.149 48.458", "Si -7.092 -0.221 48.138", "Si -0.478 -9.440 48.312", "Si -0.935 -6.929 48.298", "Ti -6.389 -0.126 50.605", "Ti -3.236 -0.878 50.370", "Si -3.258 -3.483 50.660", "Si -4.460 -7.543 50.326", "Si 0.236 -6.758 50.511", "Si -0.221 -4.251 50.505", "Ti -3.744 -7.436 52.744", "Ti -0.621 -8.189 52.558", "Si -2.567 -0.769 52.874", "Si -3.809 -4.863 52.583", "Si -6.751 -4.080 52.733", "Si -7.209 -1.565 52.726", "Ti -3.010 -4.772 55.021", "Ti 0.145 -5.531 54.774", "Si 0.137 -8.117 55.055", "Si -3.002 -2.185 54.740", "Si -6.012 -1.404 54.901", "Si -4.552 -8.899 54.894", "Ti -1.070 -0.490 46.228", "Ti -5.617 -1.240 45.983", "Si -5.622 -3.832 46.261", "Si 0.873 -7.900 45.938", "Si -2.153 -7.118 46.106", "Si -2.614 -4.614 46.095", "Ti -6.133 -7.809 48.411", "Ti -2.981 -8.562 48.178", "Si -4.920 -1.149 48.458", "Si -6.129 -5.222 48.136", "Si -1.444 -4.441 48.309", "Si -1.899 -1.933 48.300", "Ti -5.426 -5.126 50.605", "Ti -2.272 -5.879 50.368", "Si -2.296 -8.485 50.659", "Si -5.423 -2.542 50.327", "Si -0.727 -1.756 50.510", "Si 0.743 -9.251 50.507", "Ti -4.706 -2.435 52.744", "Ti -1.585 -3.189 52.559", "Si -1.604 -5.770 52.873", "Si -2.847 -9.864 52.582", "Si -5.789 -9.080 52.732", "Si -6.245 -6.566 52.725", "Ti -2.047 -9.773 55.021", "Ti -0.817 -0.530 54.774", "Si -0.825 -3.116 55.055", "Si -2.040 -7.186 54.740", "Si -5.050 -6.405 54.901", "Si -5.515 -3.898 54.894", "H -1.829 -0.744 38.424"]}, "run_times": ["r²SCAN relaxation in our DFT code, 49 runs (222 to 223 atoms): 217 to 2,258 s each on 16 vCPUs (AMD EPYC).", "search of the dopant's sites with the learned potential PET-MAD (222 atoms): 1,033 s on 16 vCPUs (Intel Xeon).", "r²SCAN single point in our DFT code, 24 runs (2 to 223 atoms): 3 to 1,268 s each on 16 vCPUs (AMD EPYC, Intel Xeon).", "run in our DFT code that needed a larger machine (223 atoms): 1,417 s on 16 vCPUs (AMD EPYC).", "r²SCAN relaxation in our DFT code, 5 runs (223 to 445 atoms): 441 to 771 s each on 32 vCPUs (AMD EPYC).", "HSE06 single point in our DFT code, 5 runs (222 to 223 atoms): 482 to 970 s each on 60 vCPUs (AMD EPYC, Intel Xeon).", "HSE06 single point in our DFT code, 5 runs (222 to 223 atoms): 268 to 437 s each on 32 vCPUs (AMD EPYC).", "r²SCAN single point in our DFT code, 4 runs (444 to 445 atoms): 325 to 768 s each on 32 vCPUs (AMD EPYC).", "r²SCAN band edges of a bulk crystal in our DFT code, 2 runs (2 atoms): 5 s each on 16 vCPUs (AMD EPYC).", "HSE06 band edges of a bulk crystal in our DFT code (2 atoms): 7 s on 16 vCPUs (AMD EPYC)."]}